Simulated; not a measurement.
{"formula": "CdO", "space_group": "Fm-3m", "property": "vacancy", "of": {"defect": "O vacancy", "charge": 0}, "method": {"name": "r²SCAN supercell, relaxed in a fixed cell", "program": "dft", "known_error": "In 25 pure metals the vacancy's energy was 0.3 eV from the measured one on average and up to 1.1 eV off, and O's in twelve oxides 0.8 eV and up to 1.9; no alloy or metallic compound was checked, and of magnetic compounds only two oxides, whose O vacancies were 0.3 and 0.9 eV too high."}, "notes": ["Only the neutral defect was calculated, though in a crystal with a gap a charged one may cost less.", "The remaining notes are on the crystal's structure and ground state.", "The gap of an oxide of Zn, Cd, In or tetravalent Sn in r²SCAN is often half the real one."], "caution": "The crystal's structure or ground state is in some doubt; see the notes after the results.", "values": {"formation_energy_with_its_atom_put_in_its_element_eV": null, "element_as": null, "change_of_net_moment_muB": null}, "structure": {"cell": {"a": 4.706}, "sites": [["Cd", "4a", 0, 0, 0], ["O", "4b", 0.5, 0.5, 0.5]], "relaxed_in": "r²SCAN", "starting_structure": "a measured one from the Crystallography Open Database"}, "ground_state": {"method": "r²SCAN", "program": "dft", "energy_above_hull_meV_per_atom": 0, "magnetic_order": "none"}, "notes_on_the_results": {"notes": ["Its energy isn't settled. The electrons or holes that it frees crowd the bands of so small a supercell, which can make its energy far too high. In a supercell of 54 atoms that repeats every 10.0 Å, the calculation gave 1.42 eV for the vacancy, against O₂ molecules. That is after 1.72 eV was taken off, by an estimate, for electrons or holes that crowd the bands. A lone vacancy's energy in this crystal may be very different, so nothing here counts as a value. A learned potential (PET-OMat) gave DFT its first guess.", "The remaining notes are on the crystal's structure and ground state.", "Learned potentials relaxed some other structures of this formula and put them higher, and DFT didn't calculate them, so one may still be lower."]}, "run_times": {"this_property": ["The learned potential PET-OMat, relaxations of a supercell with a vacancy (53 atoms, 1 defect position): 24 s on 16 vCPUs (AMD EPYC).", "r²SCAN relaxation in a fixed cell, 2 runs (3×3×3 k-mesh, 4 steps): 28 s (53 atoms) and 53 s (54 atoms) on 16 vCPUs.", "r²SCAN single point, 3 runs: from 1 s (2 atoms, 18×18×18 k-mesh) to 56 s (53 atoms, 3×3×3 k-mesh) on 4 vCPUs, summing to 58 s.", "r²SCAN single point (53 atoms, 6×6×6 k-mesh): 19 s on 16 vCPUs (AMD EPYC).", "Together these used 37 vCPU-minutes.", "Its runs, timed or not, include those on the perfect crystal, but not any shared ones behind its element's energy."]}}